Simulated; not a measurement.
{"formula": "Na3VB6O13", "space_group": "P2_12_12_1", "property": "relaxed structure and ground state", "method": {"name": "B3LYP", "program": "dft", "in_general": "The crystal is relaxed with density functional theory in a plane-wave PAW code, using B3LYP, a hybrid functional that was fitted to molecules, with a fifth of exact exchange, with spin. DFT starts from a learned potential's guess (PET-MAD or PET-OMat) where that lies near the starting structure, and from the starting structure too where the guess goes far. A few collinear magnetic orders are tried wherever a moment survives, and the relaxation keeps the starting symmetry unless such an order lowers it. All this is at 0 K, for perfectly ordered crystals, without zero-point energy, spin–orbit coupling, a Hubbard U or long-range dispersion forces. Here r²SCAN relaxes each crystal first and searches its magnetic orders. B3LYP then relaxes it again on a coarser k-mesh, and its energy is corrected to the usual mesh by the change that r²SCAN shows between the two. In HSE06, where we tested it, that leaves an error of about 2 meV per atom in an insulator, and up to 20 in a metal. Where both functionals give a crystal no moments and a gap of over 0.15 eV, and r²SCAN shows that the coarser mesh displaces its structure, that is corrected in the same way."}, "structure": {"cell": {"a": 7.738, "b": 10.329, "c": 12.846}, "sites": [["Na", "4a", 0.1278, 0.0001, 0.0273], ["Na", "4a", 0.2309, 0.2977, 0.2575], ["Na", "4a", 0.2232, 0.7276, 0.2555], ["V", "4a", 0.0471, 0.9758, 0.7441], ["B", "4a", 0.0198, 0.6296, 0.0733], ["B", "4a", 0.0215, 0.3716, 0.0739], ["B", "4a", 0.1003, 0.002, 0.2798], ["B", "4a", 0.2075, 0.2783, 0.5048], ["B", "4a", 0.2153, 0.7236, 0.4994], ["B", "4a", 0.2115, 0.5025, 0.9397], ["O", "4a", 0.0164, 0.8224, 0.7704], ["O", "4a", 0.0418, 0.1167, 0.3185], ["O", "4a", 0.0306, 0.0566, 0.8526], ["O", "4a", 0.0377, 0.8876, 0.3176], ["O", "4a", 0.1226, 0.8352, 0.4919], ["O", "4a", 0.0919, 0.5005, 0.0347], ["O", "4a", 0.1246, 0.1635, 0.4926], ["O", "4a", 0.114, 0.527, 0.8441], ["O", "4a", 0.1666, 0.389, 0.4507], ["O", "4a", 0.1566, 0.7237, 0.0732], ["O", "4a", 0.1597, 0.2783, 0.0748], ["O", "4a", 0.1953, 0.6205, 0.4325], ["O", "4a", 0.2248, 0.0005, 0.2034]], "relaxed_in": "B3LYP", "starting_structure": "a measured one from the Crystallography Open Database", "before_relaxation": {"space_group": "P2_12_12_1", "cell": {"a": 7.736, "b": 10.188, "c": 12.57}, "sites": [["Na", "4a", 0.1306, 0.0018, 0.0246], ["Na", "4a", 0.2315, 0.2884, 0.2622], ["Na", "4a", 0.236, 0.721, 0.2615], ["V", "4a", 0.0479, 0.9927, 0.7483], ["B", "4a", 0.0315, 0.6298, 0.0751], ["B", "4a", 0.0324, 0.3701, 0.0746], ["B", "4a", 0.096, 0.0005, 0.2776], ["B", "4a", 0.1987, 0.2742, 0.5053], ["B", "4a", 0.1994, 0.726, 0.5051], ["B", "4a", 0.225, 0.5015, 0.9411], ["O", "4a", 0.0269, 0.8519, 0.8116], ["O", "4a", 0.0315, 0.117, 0.3147], ["O", "4a", 0.0365, 0.1083, 0.8386], ["O", "4a", 0.0358, 0.884, 0.3163], ["O", "4a", 0.108, 0.8393, 0.4981], ["O", "4a", 0.11, 0.4998, 0.0392], ["O", "4a", 0.1118, 0.1585, 0.4954], ["O", "4a", 0.124, 0.5103, 0.8428], ["O", "4a", 0.1614, 0.3841, 0.4459], ["O", "4a", 0.1652, 0.7283, 0.0754], ["O", "4a", 0.1669, 0.2728, 0.077], ["O", "4a", 0.1709, 0.6195, 0.4392], ["O", "4a", 0.2247, 0.0007, 0.2017]]}}, "values": {"volume_Å3_per_atom": 11.16, "density_g_per_cm3": 2.54, "formation_energy_eV_per_atom": -2.604, "band_gap_eV": 5.57, "least_direct_gap_eV": 5.57, "magnetic_order": "none"}, "measured": ["The calculation began from the structure of COD 4502270 (Fan et al., Crystal Growth & Design, 2009, doi:10.1021/cg900877h)."], "notes_on_the_results": {"notes": ["Relaxed Na₃VB₆O₁₃: space group P2_12_12_1, 92 atoms in the primitive cell, 11.16 Å³ per atom, 2.54 g/cm³", "Neighbours: Na1 has 8 O at 2.38 to 2.95 Å. Na2 has 8 O (6 at 2.32 to 2.70 and 2 at 3.11 to 3.15 Å) [1 more O at 3.42 Å]. Na3 has 8 O (5 at 2.33 to 2.54 and 3 at 2.90 to 3.19 Å) [1 more O at 3.33 Å]. V has 4 O at 1.63 to 1.86 Å [VO₄ tetrahedron, uneven bonds, angles 104 to 117°]. B1, B2 and B6 have 4 O at 1.44 to 1.53 Å. B3, B4 and B5 have 3 O at 1.36 to 1.38 Å. O1 has 1 V at 1.64 Å and 2 Na at 2.32 and 2.35 Å. O2, O4 and O9 have 2 B at 1.36 to 1.48 Å (122 to 123° apart) and 2 Na at 2.33 to 2.70 Å. O3 has 1 V at 1.63 Å and 3 Na (1 at 2.44, 1 at 3.11 and 1 at 3.19 Å). O5 and O7 have 2 B at 1.36 to 1.45 Å (130 to 132° apart) and 1 Na at 2.59 to 2.61 Å. O6 has 3 B (1 at 1.52 and 2 at 1.53 Å). O8 has 1 B at 1.46 Å, 1 V at 1.77 Å (B–O–V 148°) and 1 Na at 2.44 Å. O10 and O11 have 2 B at 1.37 to 1.44 Å (122 to 124° apart) and 2 Na (1 at 2.40 to 2.42 and 1 at 2.92 to 2.95 Å). O12 has 2 B at 1.38 and 1.46 Å (125° apart) and 2 Na at 2.54 and 2.84 Å. O13 has 1 B at 1.37 Å, 1 V at 1.86 Å (B–O–V 118°) and 2 Na at 2.38 and 2.90 Å. The shortest Na–B distance is 2.96 Å, Na–V 3.27 Å and Na–Na 3.59 Å.", "DFT ends in this structure both from the starting structure and from a learned potential's guess. Those two relaxations were in r²SCAN, from whose result B3LYP went on.", "Formation energy: −2.604 eV per atom, from bcc Na (space group Im-3m), bcc V (space group Im-3m), α-rhombohedral B (space group R-3m) and O₂ molecules.", "Magnetism: no moments.", "r²SCAN had relaxed the crystal to 10.56 Å³ per atom.", "Band gap (B3LYP): 5.57 eV, direct, at Γ. On this structure r²SCAN's gap is 3.99 eV, and direct."]}, "run_times": {"this_calculation": ["The learned potential PET-OMat, first guess at the structure, which DFT may not use (92 atoms): 46 s on 4 vCPUs (AMD EPYC).", "r²SCAN single point, 4 runs (92 atoms): from 39 s (12 k-points, spin-polarised) to 57 s (54 k-points) on 16 vCPUs, summing to 3.3 min.", "r²SCAN single point (92 atoms, 4 k-points): 26 s on 4 vCPUs (AMD EPYC).", "r²SCAN relaxation, 2 runs (92 atoms): 25 s (8 k-points, 6 steps) and 47 s (12 k-points, 8 steps) on 16 vCPUs (AMD EPYC).", "B3LYP relaxation (92 atoms, 4 k-points, 9 steps): 1.8 min on 32 vCPUs (AMD EPYC).", "r²SCAN single point with band energies, 2 runs (92 atoms, 12 k-points): 61 s (bands at 28 k-points) and 1.8 min (bands at 4 k-points) on 16 vCPUs (Intel Xeon).", "B3LYP single point (92 atoms, 4 k-points): 38 s on 32 vCPUs (AMD EPYC).", "Together these used 3.3 vCPU-hours."]}}